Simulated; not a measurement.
{"formula": "PdIrO4", "space_group": "I4_1md", "property": "relaxed structure and formation energy", "method": {"name": "r²SCAN", "program": "our DFT code", "known_error": "On oxides and halides in our tests, it missed measured formation enthalpies by 0.07 eV per atom and volumes by 1% on average. Its competing phases and elements may have used any of our builds. Put on one zero, their energies agreed within 0.13 meV per atom in nine of ten, but about one magnetic run in fifty ended in another state."}, "notes": ["A learned potential took the relaxation's first steps, and DFT finished it. No distortion of lower symmetry was looked for, except any that an order of spins or orbitals brings, so the crystal may be unstable against one.", "The values with spin–orbit coupling rest on a further run, with no atom moved and the spins started along c. All the others leave it out. In our tests on six compounds, our DFT code and VASP differed by 0.01 eV per atom on average in the coupling's effect on the formation energy.", "The hull is built from a list of measured and predicted phases of these elements, in the same method. Most of those were relaxed by a learned potential and then loosely by DFT, which in a few left the potential's cell as it was.", "In our tests the cohesive energies of 22 transition metals missed by 0.4 eV per atom on average, and a compound carries its elements' errors in proportion.", "The states at the Fermi level are averaged over about 0.1 eV.", "A label such as O1 counts that element's sites, in the structure's order.", "The formation energy is relative to fcc Pd (ferromagnetic in r²SCAN, unlike the real metal; the moments lower that metal by about 10 meV per Pd atom), fcc Ir and O₂ molecules.", "Without a U, r²SCAN can turn an insulating oxide or halide with moments into a metal.", "r²SCAN can give a metal moments that are too large, or that the real one lacks, and can choose the wrong order."], "values": {"formation_energy_eV_per_atom": -0.703, "energy_above_hull_meV_per_atom": 16, "cohesive_energy_eV_per_atom": 4.47, "band_gap_eV": 0.0, "states_at_fermi_level_per_eV_per_atom": 0.5, "unenhanced_sommerfeld_coefficient_mJ_per_K2_per_mol_of_atoms": 1.17, "density_g_per_cm3": 9.34, "volume_Å3_per_atom": 10.75, "magnetic_order": "antiferromagnetic", "kind_of_order_is_decided_in_this_method": true, "net_moment_μB_per_formula_unit": 0.0, "formation_energy_with_spin_orbit_eV_per_atom": -0.722, "band_gap_with_spin_orbit_eV": 0.0, "dimensions_of_bonding": 3, "is_polar": true, "nearest_neighbours_Å": {"Ir–O": 1.93, "Pd–O": 1.99}, "neighbours": {"Pd": "6 O (2 at 1.99, 2 at 2.00 and 2 at 2.06 Å) [PdO₆ octahedron, angles 75 to 105°]", "Ir": "6 O (2 at 1.93, 2 at 1.97 and 2 at 2.00 Å) [IrO₆ octahedron, angles 76 to 102°]", "O1": "1 Ir at 1.97 Å and 2 Pd at 1.99 and 2.00 Å", "O2": "2 Ir at 1.93 and 2.00 Å and 1 Pd at 2.06 Å"}, "shortest_distances_of_other_pairs_Å": {"Pd–Ir": 3.14, "Pd–Pd": 3.57, "Ir–Ir": 3.57}, "lowest_mixture_of_other_formulas": [{"formula": "IrO2", "space_group": "P4_2/mnm", "share_of_atoms": 0.5, "formation_energy_eV_per_atom": -0.949, "structure_is_from": "the Materials Project"}, {"formula": "PdO2", "space_group": "Pnnm", "share_of_atoms": 0.5, "formation_energy_eV_per_atom": -0.449, "structure_is_by_analogy": true}], "energy_above_that_mixture_meV_per_atom": -4}, "structure": {"cell": {"a": 6.399, "c": 6.299}, "sites": [["Pd", "4a", 0, 0, 0], ["Ir", "4a", 0, 0, 0.4983], ["O", "8b", 0, 0.1898, 0.2525], ["O", "8b", 0, 0.1982, 0.7433]], "relaxed_in": "r²SCAN", "before_relaxation": {"source": "a calculated one from the Alexandria database", "space_group": "I4_1md", "cell": {"a": 6.483, "c": 6.417}, "sites": [["Pd", "4a", 0, 0, 0], ["Ir", "4a", 0, 0, 0.496], ["O", "8b", 0, 0.1894, 0.2542], ["O", "8b", 0, 0.1986, 0.739]]}}, "notes_on_the_results": {"notes": ["Through its 6 O, Pd shares edges with 2 Ir, and corners with 4 Pd (Pd–O–Pd 127°) and 4 Ir. Through its 6 O, Ir shares edges with 2 Pd, and corners with 4 Pd and 4 Ir (Ir–O–Ir 130°).", "The crystal lies 16 meV per atom above another structure of this formula, one from our own calculations in space group P2/m. That structure has a formation energy of −0.719 eV per atom and 10.7 Å³ per atom, and is listed with 6 atoms in its primitive cell. On its own mesh of k-points, that structure's gap is zero in r²SCAN (a full calculation may find another magnetic order, and a gap that differs by about 1 eV).", "The relaxed crystal is itself among the listed phases, one from Alexandria.", "Its states at the Fermi level have no value with spin–orbit coupling, since the ground state and the further runs with it and without it don't all have the same net moment, which may or may not be the coupling's doing."]}, "run_times": {"relaxation_and_ground_state": ["The learned potential PET-MAD, first guess at the structure, which DFT may not use (12 atoms): 15 s on 4 vCPUs (AMD EPYC).", "Our DFT code, r²SCAN single point, 9 runs (12 atoms): from 10 s (192 k-points, light settings) to 24 s (192 k-points, spin-polarised, light settings) on 4 vCPUs (AMD EPYC), summing to 2.8 min.", "Our DFT code, r²SCAN single point, 7 runs (spin-polarised): from 16 s to 24 s (both of those: 12 atoms, 9×9×9 k-mesh) on 16 vCPUs (AMD EPYC), summing to 2.4 min.", "Our DFT code, r²SCAN relaxation, 3 runs (12 atoms, spin-polarised): from 17 s (7×7×7 k-mesh, 4 steps) to 21 s (256 k-points, 5 steps) on 16 vCPUs (AMD EPYC), summing to 56 s.", "Our DFT code, r²SCAN single point with band energies (12 atoms, 9×9×9 k-mesh, bands at 280 k-points, spin-polarised): 38 s on 16 vCPUs (AMD EPYC).", "Our DFT code, r²SCAN single point with density of states (12 atoms, 192 k-points, 1,536-point k-mesh for the density of states, spin-polarised): 34 s on 16 vCPUs (AMD EPYC).", "Our DFT code, r²SCAN+SOC single point with density of states (12 atoms, 192 k-points, 1,536-point k-mesh for the density of states): 35 s on 16 vCPUs (AMD EPYC).", "Together these used 94 vCPU-minutes."]}}